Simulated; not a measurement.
{"formula": "Ge2Sb2Te5", "space_group": "P-3m1", "property": "core-level shift in X-ray photoemission", "of": {"line": "Sb 3d", "reference": "antimony, in space group 166"}, "method": {"name": "r²SCAN without spin–orbit coupling, with a core electron lifted to the Fermi level on one atom in a supercell of 81 atoms, and the valence electrons relaxed (ΔSCF). Our own script subtracts the reference crystal's result", "program": "VASP 6.6.1", "known_error": "In our tests on 43 lines of metals it missed the measured shifts by 0.3 eV on average, and Pd's and Pt's in intermetallics were about 0.6 too high."}, "notes": ["A positive shift is a higher binding energy than the reference's. The initial-state part is from the level's depth in the ground state, and the screening part is positive where the hole is screened less well than in the reference. Satellites, vibrations and surfaces are left out.", "The level's depth is from the crystal's own cell, and the screening part from two runs of the supercell with the same settings, with the hole and without. There the hole's atom is a species of its own, and the others may have softer PAW files.", "The reference was calculated at its measured structure."], "caution": "The crystal's structure or ground state is in some doubt; see the notes after the results.", "values": {"binding_energy_from_the_fermi_level_eV": 528.83, "binding_energy_shift_eV": 0.63, "initial_state_part_eV": 0.62, "screening_part_eV": 0.0, "counted_from": "the Fermi level", "reference_counted_from": "the Fermi level"}, "structure": {"cell": {"a": 4.212, "c": 17.706}, "sites": [["Ge", "2c", 0, 0, 0.3343], ["Sb", "2d", "1/3", "2/3", 0.1138], ["Te", "1a", 0, 0, 0], ["Te", "2d", "1/3", "2/3", 0.4136], ["Te", "2d", "1/3", "2/3", 0.7878]], "relaxed_in": "r²SCAN+rVV10", "starting_structure": "a calculated one from the Materials Project"}, "ground_state": {"method": "r²SCAN+rVV10", "program": "our DFT code", "energy_above_hull_meV_per_atom": 29, "magnetic_order": "none"}, "notes_on_the_results": {"notes": ["The remaining notes are on the crystal's structure and ground state.", "Another structure of this formula, one from the Materials Project in space group P-3m1 too but with its atoms arranged differently, lies 6 meV per atom below the crystal.", "The ground state's bands, in r²SCAN+rVV10, touch or overlap only slightly, and that functional can close a real gap.", "Spin–orbit coupling takes the ground state's density of states at the Fermi level from 0.06 to 0.03 per eV per atom."]}, "run_times": {"this_property": ["VASP, r²SCAN ground state with its core levels, 2 runs: 48 s (2 atoms, 3,584 k-points) and 67 s (9 atoms, 441 k-points) on 16 vCPUs (AMD EPYC).", "VASP, r²SCAN ΔSCF core-level binding energy from a ground state and a core-hole run, 2 runs: 2.2 min (32 atoms, 3×3×3 k-mesh) and 15 min (81 atoms, 18 k-points) on 16 vCPUs (AMD EPYC).", "Together these used 5.2 vCPU-hours.", "Its runs, timed or not, include those on its reference."]}}